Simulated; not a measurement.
{"formula": "K2ZnCl4", "space_group": "Pnma", "property": "Bader charges", "method": {"name": "r²SCAN+rVV10, with Bader's analysis of the density", "program": "our DFT code", "known_error": "In our tests on over 100 crystals, our DFT code's and VASP's mean charges of an element differed by 0.01 e in the median, and by about 0.3 e at most, in perchlorates, where our DFT code's match a calculation with all the electrons."}, "notes": ["A Bader charge is not an oxidation state: in a salt it's usually smaller, and in an alloy it also counts how the atoms share the space.", "Our own script averages the atoms' charges, and gives any maximum of the density on a bond between two like atoms of a non-metal or metalloid to those atoms.", "The remaining notes are on the crystal's structure and ground state.", "A real form can lie above another if it is made at high pressure or temperature. DFT can also misrank two forms, as r²SCAN puts rutile above anatase, and hcp Co above bcc.", "The gap of a halide in r²SCAN+rVV10 is typically 25 to 35% too narrow, by our tests."], "values": {"mean_charges_e": {"K": 0.88, "Zn": 1.15, "Cl": -0.73}, "mean_basin_volumes_Å3": {"K": 21.7, "Zn": 12.2, "Cl": 33.8}}, "structure": {"cell": {"a": 8.831, "b": 7.013, "c": 12.403}, "sites": [["K", "4c", 0.0192, 0.25, 0.1785], ["K", "4c", 0.3845, 0.25, 0.9303], ["Zn", "4c", 0.2838, 0.25, 0.5747], ["Cl", "4c", 0.0362, 0.25, 0.9204], ["Cl", "4c", 0.1861, 0.25, 0.4052], ["Cl", "8d", 0.1775, 0.5062, 0.6538]], "relaxed_in": "r²SCAN+rVV10", "starting_structure": "a calculated one from the Materials Project"}, "ground_state": {"method": "r²SCAN+rVV10", "program": "our DFT code", "energy_above_hull_meV_per_atom": 8, "magnetic_order": "none"}, "notes_on_the_results": {"notes": ["The remaining notes are on the crystal's structure and ground state.", "The crystal lies 8 meV per atom above another structure of this formula, in space group Pna2_1."]}, "run_times": {"this_property": ["Our DFT code, r²SCAN+rVV10 single point with Bader charges (28 atoms, 48 k-points): 40 s on 16 vCPUs (AMD EPYC)."]}}